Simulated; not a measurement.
{"formula": "ZnGeAsP", "space_group": "Cc", "property": "point defect", "of": {"defect": "P on As's site"}, "method": {"name": "r²SCAN supercell at one k-point, searched from several starting structures in PBEsol, corrected for its size, and set against HSE06's band edges", "program": "VASP 6.6.1, with our DFT code for the band edges and the permittivity, and pydefect 0.10.1 for the correction"}, "notes": ["Charges from +2 to −2 were calculated, in a supercell of 48 atoms whose images lie 10.3 Å apart. There, at one mean-value k-point, away from Γ, VASP relaxed 19 defect structures with PBEsol, and then, with r²SCAN, the best at each charge that the defect held. A relaxation stops, often at its first step in the second functional, once it is predicted to gain under 4 meV more in the first or 8 meV in the second, and that gain is counted. One that runs out of steps may have up to 50 meV left. The size correction (after Kumagai and Oba) uses a static permittivity of 13.3 to 13.7 by axis.", "An electron that might trap itself beside it wasn't sought. Only the nearest neighbours are listed, so longer bonds may be left out.", "The remaining notes are on the crystal's structure and ground state.", "The gap in r²SCAN is typically 20 to 30% too narrow, by our tests."], "caution": "Some of these results are doubtful; see the notes after them.", "structure": {"cell": {"a": 7.87, "b": 7.863, "c": 6.72, "beta": 125.5}, "sites": [["Zn", "4a", 0, 0.1345, 0], ["Ge", "4a", 0.0136, 0.3798, 0.5001], ["As", "4a", 0.1341, 0.1245, 0.7501], ["P", "4a", 0.1317, 0.3781, 0.2505]], "relaxed_in": "r²SCAN", "starting_structure": "a calculated one from the Open Quantum Materials Database"}, "values": {"host_band_gap_eV": 1.61, "stable_charges": [0], "transition_levels": [], "formation_energy_with_fermi_level_at_valence_band_top_eV": {"0": 0.01}, "formation_energy_with_fermi_level_in_mid_gap_eV": 0.01, "growth_for_these_energies": {"favours_the_defect": "most", "chemical_potentials_from_elements_at_0_K_eV": {"P": -0.14, "As": -0.01}, "in_equilibrium_with": ["solid ZnGeAs₂ from the Materials Project", "solid ZnGeP₂ from the Materials Project"]}}, "ground_state": {"method": "r²SCAN", "program": "our DFT code", "energy_above_hull_meV_per_atom": 3, "magnetic_order": "none"}, "notes_on_the_results": {"notes": ["Aligned by the mean electrostatic potential, HSE06's valence-band top lies 0.23 eV below r²SCAN's, and its conduction-band bottom 0.21 eV above r²SCAN's, whose gap is 1.17 eV with the supercell's settings. Unless it is said below, a deep level stays put while those edges move, so its depth changes by that edge's shift.", "The defect is neutral at every Fermi level, with no level in the gap.", "At a charge of 0, it has 2 Ge at 2.36 Å and 2 Zn at 2.37 Å, where As had 2 Ge at 2.43 Å and 2 Zn at 2.45 Å.", "These energies put the crystal 3 meV per atom above its competing phases of other formulas, which is within the functional's error, so it is taken as level with them, which narrows the chemical potentials' range or fixes them.", "With the Fermi level at the valence-band top, the formation energy is 1.93 eV at a charge of +2 and 4.30 eV at −2. By these runs those charges are never stable, and in a larger cell the defect may not keep them."], "on_the_method": {"known_error": "This sort of defect wasn't checked systematically, but donors' levels deeper than 0.1 eV were 0.4 eV from measured ones on average, and anion vacancies' 0.6 eV; formation energies were 0.5 eV off for Schottky and Frenkel pairs, nearly all in halides, and a like calculation of neutral oxygen vacancies was 0.8 eV off."}}, "run_times": {"this_property": ["Our DFT code, r²SCAN single point (8 atoms, 60 k-points): 8 s on 4 vCPUs (AMD EPYC).", "Our DFT code, HSE06 single point with band energies (8 atoms, 100 k-points, bands at 3 k-points): 98 s on 16 vCPUs (AMD EPYC).", "Our DFT code, r²SCAN single point with band energies (8 atoms, 128 k-points, bands at 4 k-points): 13 s on 4 vCPUs (AMD EPYC).", "Our DFT code, r²SCAN DFPT Γ-point phonons, permittivity and Born charges with their ground state (8 atoms, 128 k-points, 432-point k-mesh for the density and further k-points of its own for the field's response): 1.7 min on 16 vCPUs (AMD EPYC).", "pydefect, finite-size charge corrections, 16 runs: 2 to 4 s each on 4 vCPUs (AMD EPYC), summing to 41 s.", "Its runs, timed or not, include those on the perfect crystal, and any on an element, but not those behind its hull of competing phases."]}}